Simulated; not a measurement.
{"formula": "Rh2O3", "space_group": "R-3c", "property": "relaxed structure and ground state", "method": {"name": "PBE", "program": "VASP 6.6.1", "in_general": "The crystal is relaxed with density functional theory in VASP, a plane-wave PAW code, using PBE, a GGA functional, with spin. DFT starts from a learned potential's guess (PET-MAD or PET-OMat) where that lies near the starting structure, and from the starting structure too where the guess goes far. A few collinear magnetic orders are tried wherever a moment survives, and the relaxation keeps the starting symmetry unless such an order lowers it. All this is at 0 K, for perfectly ordered crystals, without zero-point energy, spin–orbit coupling, a Hubbard U or long-range dispersion forces. VASP gives the energies, forces and stresses, and our own optimiser moves the atoms and the cell, with the stress corrected for the finite cutoff."}, "values": {"volume_Å3_per_atom": 10.85, "density_g_per_cm3": 7.77, "formation_energy_eV_per_atom": -0.669, "band_gap_eV": 0.57, "least_direct_gap_eV": 0.83, "magnetic_order": "none"}, "structure": {"cell": {"a": 5.176, "c": 14.03}, "sites": [["Rh", "12c", 0, 0, 0.1508], ["O", "18e", 0.2997, 0, 0.25]], "relaxed_in": "PBE", "starting_structure": "a calculated one from the Materials Project", "before_relaxation": {"space_group": "R-3c", "cell": {"a": 5.143, "c": 13.887}, "sites": [["Rh", "12c", 0, 0, 0.1508], ["O", "18e", 0.2999, 0, 0.25]]}}, "notes_on_the_results": {"notes": ["Relaxed Rh₂O₃: space group R-3c, 10 atoms in the primitive cell, 10.85 Å³ per atom, 7.77 g/cm³", "Neighbours: Rh has 6 O (3 at 2.05 and 3 at 2.08 Å) [RhO₆ octahedron, angles 80 to 100°]. O has 4 Rh (2 at 2.05 and 2 at 2.08 Å). The shortest Rh–Rh distance is 2.78 Å.", "Formation energy: −0.669 eV per atom, from fcc Rh (space group Fm-3m) and O₂ molecules.", "Magnetism: no moments survive from a start with parallel spins.", "Band gap (PBE): 0.57 eV, indirect, from Γ to the zone-boundary point k = (0, 0.5, 1). The least direct gap is 0.83 eV, at a point near k = (0, 0.18, 0.18). Here k is in the reciprocal axes of the conventional cell."]}, "run_times": {"this_calculation": ["VASP, PBE single point, 2 runs (10 atoms): 25 s (4×4×4 k-mesh, spin-polarised, light settings) and 38 s (6×6×6 k-mesh) on 16 vCPUs.", "The learned potential PET-OMat, finite-difference Hessian to precondition DFT's relaxation (10 atoms): 8 s on 4 vCPUs (Intel Xeon).", "VASP, PBE relaxation (10 atoms, 108 k-points, 3 steps): 49 s on 16 vCPUs (Intel Xeon).", "VASP, PBE single point with band energies (10 atoms, 6×6×6 k-mesh, bands at 189 k-points): 1.9 min on 16 vCPUs (AMD EPYC).", "Together these used 61 vCPU-minutes."]}}